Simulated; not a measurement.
{"formula": "HgPd3O6", "space_group": "Cmmm", "property": "electric field gradients and quadrupole couplings", "method": {"name": "r²SCAN", "program": "dft", "known_error": "These runs use's own PAW data, which differ from the ground state's."}, "notes": ["The gradients are for atoms at rest. Vzz is the tensor's principal value of largest size. A coupling is the size of eQVzz/h, for the isotope's tabulated quadrupole moment Q (Stone, IAEA, INDC(NDS)-0833, 2021). A site's number counts its element's sites in the structure's order.", "Spin–orbit coupling is left out, which can move the gradients at and beside Hg. In our tests it moved some heavy elements' by next to nothing, and Bi's in Bi₂Se₃ by over half.", "We haven't compared a gradient at Hg with measurement, so the known error doesn't cover it."], "caution": "Some of these results are doubtful; see the notes after them.", "structure": {"cell": {"a": 7.278, "b": 10.327, "c": 3.107}, "sites": [["Hg", "2a", 0, 0, 0], ["Pd", "2b", 0.5, 0, 0], ["Pd", "4f", 0.25, 0.25, 0.5], ["O", "4j", 0, 0.1708, 0.5], ["O", "8p", 0.2024, 0.3711, 0]], "relaxed_in": "r²SCAN", "starting_structure": "a calculated one from the Open Quantum Materials Database"}, "values": {"sites": {"Hg": {"Vzz_1e21_V_per_m2": -21.8, "asymmetry": 0.43, "Vzz_axis": "along b", "isotope": "201Hg", "quadrupole_coupling_size_MHz": 204, "highest_NQR_line_MHz": 105}, "Pd1": {"Vzz_1e21_V_per_m2": null}, "Pd2": {"Vzz_1e21_V_per_m2": null}, "O1": {"Vzz_1e21_V_per_m2": -13.8, "asymmetry": 0.48, "isotope": "17O", "quadrupole_coupling_size_MHz": 8.52, "highest_NQR_line_MHz": 2.45}, "O2": {"Vzz_1e21_V_per_m2": -10.5, "asymmetry": 0.01, "isotope": "17O", "quadrupole_coupling_size_MHz": 6.53, "highest_NQR_line_MHz": 1.96}}}, "ground_state": {"method": "r²SCAN", "program": "dft", "energy_above_hull_meV_per_atom": 0, "magnetic_order": "none"}, "notes_on_the_results": {"notes": ["In 10²¹ V/m², Vzz comes out as −7.23 (asymmetry 0.52) at Pd1 and −6.85 (asymmetry 0.48) at Pd2. That isn't given as a value, since it's what is left of large parts that cancel, on which our codes have disagreed.", "The remaining notes are on the crystal's structure and ground state.", "In r²SCAN, a gap as narrow as this crystal's is often half the real one, or less."]}, "run_times": {"this_property": ["r²SCAN single point with electric field gradients (10 atoms, 300 k-points): 23 s on 4 vCPUs (Intel Xeon)."]}}